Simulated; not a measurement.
{"formula": "C10H22O2Sn", "space_group": "P-1", "property": "band gap under pressure", "method": {"name": "r²SCAN+rVV10, from cells of slightly less and more volume with the shape and atoms relaxed, at 0 K", "program": "dft", "known_error": "In our tests of r²SCAN on nine mostly stiff crystals without moments, the gap's dE/d ln V was on average 1.0 eV from the measured one and its dE/dP 7 meV per GPa, though a soft crystal's error per GPa can be many times that."}, "notes": ["Its molecules, chains or layers are only weakly bound to one another, so the modulus, and any slope per GPa, is rough.", "The slopes leave out spin–orbit coupling, which can change them.", "The remaining notes are on the crystal's structure and ground state.", "The gap in r²SCAN+rVV10 is typically 20 to 30% too narrow, by our tests."], "values": {"gap_slope_with_pressure_meV_per_GPa": 144, "gap_slope_with_log_volume_eV": -1.3, "least_direct_gap_slope_with_log_volume_eV": -1.23, "hydrostatic_bulk_modulus_GPa": 9.1}, "structure": {"cell": {"a": 6.07, "b": 9.339, "c": 10.991, "alpha": 73.75, "beta": 81.71, "gamma": 84.14}, "sites": [["Sn", "2i", 0.2408, 0.105, 0.4725], ["H", "2i", 0.0025, 0.1338, 0.0061], ["H", "2i", -0.0006, 0.9961, 0.8424], ["H", "2i", 0.1457, 0.5966, 1.0056], ["H", "2i", 0.1554, 0.7147, 0.6562], ["H", "2i", 0.1904, 0.5341, 0.8659], ["H", "2i", 0.2025, 0.6037, 0.3109], ["H", "2i", 0.1916, 0.8148, 0.3971], ["H", "2i", 0.194, 0.3581, 0.196], ["H", "2i", 0.1894, 0.1785, 0.72], ["H", "2i", 0.243, 0.3074, 0.0505], ["H", "2i", 0.189, 0.3263, 0.7908], ["H", "2i", 0.2539, 0.9134, 0.8986], ["H", "2i", 0.251, 0.8483, 0.1532], ["H", "2i", 0.2217, 0.3636, 0.6223], ["H", "2i", 0.2809, 0.1711, 0.195], ["H", "2i", 0.3446, 0.8262, 0.6911], ["H", "2i", 0.3804, 0.6511, 0.8923], ["H", "2i", 0.429, 0.5085, 0.392], ["H", "2i", 0.4003, 0.7132, 0.4901], ["H", "2i", 0.4477, 0.5464, 0.2243], ["H", "2i", 0.4637, 0.9627, 0.1564], ["H", "2i", 0.5239, 0.8159, 0.0817], ["C", "2i", 0.0666, 0.7672, 0.8356], ["C", "2i", 0.0808, 0.8933, 0.8961], ["C", "2i", 0.1667, 0.8102, 0.695], ["C", "2i", 0.1767, 0.2696, 0.1513], ["C", "2i", 0.204, 0.6291, 0.9036], ["C", "2i", 0.2649, 0.2831, 0.7104], ["C", "2i", 0.3846, 0.5913, 0.3053], ["C", "2i", 0.3724, 0.8007, 0.4019], ["C", "2i", 0.4274, 0.8486, 0.1628], ["C", "2i", 0.4824, 0.7414, 0.2889], ["O", "2i", 0.0624, 0.941, 0.6181], ["O", "2i", 0.4508, 0.937, 0.4072]], "relaxed_in": "r²SCAN+rVV10", "starting_structure": "a measured one from the Crystallography Open Database"}, "ground_state": {"method": "r²SCAN+rVV10", "program": "dft", "energy_above_hull_meV_per_atom": 85, "band_gap_eV": 3.73, "band_gap_with_spin_orbit_eV": 3.71, "magnetic_order": "none"}, "notes_on_the_results": {"notes": ["With 2% less and more volume (steps of 0.02 in ln V), and the shape and atoms relaxed, the pressure changes by +0.19 and −0.17 GPa, which is a bulk modulus of 9.1 GPa. Each 1% of volume changes a by 0.30%, b by 0.56% and c by 0.11%, and the angles too.", "The r²SCAN+rVV10 gap changes by +27 meV when squeezed and by −25 meV when stretched, so dE/d ln V is −1.30 eV and dE/dP is 143.5 meV per GPa.", "The least direct gap changes by +25 meV when squeezed and by −24 meV when stretched, so its dE/d ln V is −1.23 eV and its dE/dP is 136.0 meV per GPa.", "The remaining notes are on the crystal's structure and ground state.", "Its volume ends 5% smaller than in the measured structure from which it began. The calculation leaves out thermal and zero-point expansion."]}, "run_times": {"this_property": ["r²SCAN+rVV10 relaxation in a fixed cell, 11 runs (70 atoms, 72 k-points): from 29 s (1 step) to 87 s (8 steps) on 16 vCPUs (AMD EPYC), summing to 11 min.", "r²SCAN+rVV10 single point with band energies, 3 runs (70 atoms): from 17 s (24 k-points, bands at 50 k-points) to 26 s (24 k-points, bands at 80 k-points) on 16 vCPUs (AMD EPYC), summing to 63 s.", "Together these used 3.2 vCPU-hours."]}}